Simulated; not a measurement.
{"material": "amorphous Si₇₉Sr₂₁ oxide", "family": "silicate glasses and oxynitrides", "design": {"base": "Si", "second": "Sr", "second_percent": 21, "third": null, "third_percent": 0, "fourth": null, "fourth_percent": 0, "nitrogen": 0}, "nominal_atomic_percent": {"O": 64.16, "Si": 28.32, "Sr": 7.53}, "method": "The learned potential PET-MAD-S 1.6 cooled 6 melts of about 99 atoms (starting temperature 4100 to 4500 K) at 90 to 98 K/ps, with its pressure corrected to DFT's, to 45% of their starting temperature, and then to 300 K in a few ps. r²SCAN+rVV10 then relaxed each glass's atoms and volume at 0 K. Springs kept the hot anions from pairing. So fast a quench leaves more disorder than a real glass has, and the composition may really crystallise or unmix. VASP then calculated the cells in r²SCAN+rVV10 at one k-point, without spin. A cell counts as relaxed if no force is over 0.15 eV/Å. A learned potential proposes how the ions follow a strain or a field, and directions in which it slides are pinned. That can leave one cell's modulus a fifth too high. The moduli are Voigt's averages, an upper bound. Neighbours are counted within 1.32 times the cation's usual distance to its three nearest anions, and their means are over the cations. The mean bond length averages each kind of bond's median. The formation energy is from the elements' crystals and molecules, whose runs had their own cutoff and k-meshes, with no correction. The electrons' responses are plain r²SCAN's. The spectrum is of independent electrons on a finer mesh, with the empty bands raised by HSE06's shift. Tauc's line is fitted where α is 30,000 to 200,000 per cm, and no gap is given where it ends well below the cells' lowest transitions. The index is at 633 nm, from ε∞ in a finite field, with that spectrum's dispersion.", "check_against_measurements": {"summary": "Against measurements on dense films and bulk glasses of oxides and oxynitrides, this method's mean error, and its root-mean-square error in a change, were: density 1% low and 5% (45 cases); Young's modulus 18% low and 21% (29 cases); index 1% high and 3% (34 cases); dielectric constant κ 3% low and 37% (76 cases); Tauc gap 13% low and 23% (31 cases, and 1 with no value). Over amorphous materials of all sorts, they were 1% high and 2% for 50 bond lengths, and 1% high and 13% for 53 coordination numbers. No formation energy or thermal conductivity was compared.", "properties": {"density": {"bar": "met", "least_change_taken_as_resolved": "12%"}, "Young's modulus": {"bar": "missed, with an error in a change of 21% (23% among films), against a bar of 11% and 64% for predicting no change", "least_change_taken_as_resolved": "26%"}, "refractive index": {"bar": "missed, with an error in a change of 4.1% among films, against a bar of 3.5% and 19% for predicting no change", "least_change_taken_as_resolved": "7%"}, "dielectric constant κ": {"bar": "missed, with an error in a change of 37% (45% among films), against a bar of 15% and 90% for predicting no change", "least_change_taken_as_resolved": "57%"}, "Tauc gap": {"bar": "missed, with an error in a change of 23%, against a bar of 9% and 39% for predicting no change", "least_change_taken_as_resolved": "26%"}, "mean bond length": {"bar": "missed, with an error in a change of 2.7% among films, against a bar of 2% and 22% for predicting no change", "least_change_taken_as_resolved": "4%"}, "mean coordination number": {"bar": "missed, with an error in a change of 13% (15% among films), against a bar of 10% and 69% for predicting no change", "least_change_taken_as_resolved": "17%"}}}, "density_g_per_cm3": {"mean": 2.726, "standard_error": 0.032, "cells": 6}, "youngs_modulus_gpa": {"mean": 57.04, "standard_error": 3.07, "cells": 6}, "refractive_index": {"mean": 1.526, "standard_error": 0.007, "cells": 4}, "static_dielectric_constant": {"mean": 5.658, "standard_error": 0.137, "cells": 4}, "tauc_gap_ev": {"mean": 6.562, "standard_error": 0.07, "cells": 4}, "mean_coordination": {"mean": 4.526, "standard_error": 0.031, "cells": 6}, "mean_bond_length_angstrom": {"mean": 1.916, "standard_error": 0.01, "cells": 6}, "formation_energy_ev_per_atom": {"mean": -3.061, "standard_error": 0.003, "cells": 6}, "reuss_lower_bound_on_youngs_modulus_gpa": 46.274, "neighbours": {"O": {"Si": {"number": 1.764, "median_distance_angstrom": 1.624}, "Sr": {"number": 0.766, "median_distance_angstrom": 2.586}}, "Si": {"O": {"number": 4.0, "median_distance_angstrom": 1.624}}, "Sr": {"O": {"number": 6.489, "median_distance_angstrom": 2.586}}}, "spectrum": {"note": "Near and below the gap it includes the defect states that so fast a quench leaves.", "photon_energy_ev": [5.6, 6.1, 6.6, 7.1, 7.6, 8.1, 8.6, 9.1, 9.6], "epsilon_2": [0.005, 0.021, 0.051, 0.102, 0.188, 0.318, 0.556, 0.893, 1.254]}, "notes_on_the_results": {"remarks": ["HSE06's highest filled and lowest empty levels at Γ, which may be a defect's, lie 5.53, 5.31, 5.08, 5.43 eV apart in the cells. It puts the six levels on each side of the gap 1.07 eV further apart, on average, than r²SCAN does.", "Tauc's line is fitted to the cells' mean r²SCAN spectrum of independent electrons, raised by that much, where α is 30,000 to 200,000 cm⁻¹. α first reaches 10,000 cm⁻¹ at 6.60 eV and 100,000 cm⁻¹ at 8.40 eV.", "The cells' own indices are 1.514, 1.544, 1.521, 1.526, and those cells' mean density is 2.729 g/cm³."]}, "run_times": ["melt and quench on the learned potential PET-MAD-S 1.6 (with VASP's single points, to correct its pressure), 4 runs (98 to 100 atoms): 6,036 to 11,484 s each on 4 vCPUs (AMD EPYC, Intel Xeon).", "r²SCAN+rVV10 relaxation in VASP, 6 runs (98 to 100 atoms): 218 to 682 s each on 16 vCPUs (AMD EPYC, Intel Xeon).", "r²SCAN response to a field in VASP, 4 runs (98 to 100 atoms): 989 to 2,198 s each on 16 vCPUs (AMD EPYC, Intel Xeon).", "r²SCAN response to a field in VASP (again, by damped steps, as the Born charges had missed their sum rule), 2 runs (98 to 100 atoms): 2,318 to 2,405 s each on 16 vCPUs (AMD EPYC).", "r²SCAN+rVV10 force constants in VASP, 4 runs (98 to 100 atoms): 429 to 1,066 s each on 16 vCPUs (AMD EPYC, Intel Xeon).", "r²SCAN+rVV10 elastic constants in VASP, 6 runs (98 to 100 atoms): 647 to 1,234 s each on 16 vCPUs (AMD EPYC, Intel Xeon).", "HSE06 levels in VASP, 4 runs (98 to 100 atoms): 164 to 290 s each on 16 vCPUs (AMD EPYC, Intel Xeon).", "r²SCAN optical spectrum in VASP, 4 runs (98 to 100 atoms): 435 to 725 s each on 16 vCPUs (AMD EPYC).", "melt and quench on the learned potential PET-MAD-S 1.6, 2 runs (100 atoms): 4,538 to 4,678 s each on 4 vCPUs (Intel Xeon)."]}